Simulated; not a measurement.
{"formula": "Y11Au4Al9", "space_group": "Cmmm", "property": "relaxed structure and formation energy", "method": {"name": "r²SCAN", "program": "our DFT code", "known_error": "On alloys and other crystals with few anions or none in our tests, it missed measured formation enthalpies by 0.05 eV per atom and volumes by 1.5% on average. Its competing phases and elements may have used any of our builds. Put on one zero, their energies agreed within 0.13 meV per atom in nine of ten, but about one magnetic run in fifty ended in another state."}, "notes": ["A learned potential took the relaxation's first steps, and DFT finished it. No distortion of lower symmetry was looked for, except any that an order of spins or orbitals brings, so the crystal may be unstable against one.", "The values with spin–orbit coupling rest on a further run, with no atom moved. All the others leave it out. In our tests on six compounds, our DFT code and VASP differed by 0.01 eV per atom on average in the coupling's effect on the formation energy.", "The hull is built from a list of measured and predicted phases of these elements, in the same method. Most of those were relaxed by a learned potential and then loosely by DFT, which in a few left the potential's cell as it was.", "In our tests the cohesive energies of 22 transition metals missed by 0.4 eV per atom on average, and a compound carries its elements' errors in proportion.", "The states at the Fermi level are averaged over about 0.1 eV.", "A label such as Y1 counts that element's sites, in the structure's order.", "The formation energy is relative to hcp Y (ferromagnetic in r²SCAN, unlike the real metal; the moments lower that metal by about 40 meV per Y atom), fcc Au and fcc Al.", "Our list of phases has no other structure of this formula, so none was compared."], "values": {"formation_energy_eV_per_atom": -0.614, "energy_above_hull_meV_per_atom": 54, "cohesive_energy_eV_per_atom": 4.42, "band_gap_eV": 0.0, "states_at_fermi_level_per_eV_per_atom": 0.53, "unenhanced_sommerfeld_coefficient_mJ_per_K2_per_mol_of_atoms": 1.25, "density_g_per_cm3": 6.01, "volume_Å3_per_atom": 23.13, "magnetic_order": "none", "formation_energy_with_spin_orbit_eV_per_atom": -0.63, "band_gap_with_spin_orbit_eV": 0.0, "states_at_fermi_level_with_spin_orbit_per_eV_per_atom": 0.5, "dimensions_of_bonding": 3, "is_polar": false, "nearest_neighbours_Å": {"Y–Au": 2.89, "Al–Al": 2.9, "Au–Al": 2.96, "Y–Al": 3.12}, "neighbours": {"Y1": "8 Al at 3.12 Å and 4 Y (2 at 3.49 and 2 at 3.64 Å) [cuboctahedron]", "Y2 and Y4": "4 Au at 2.91 to 2.93 Å, 6 Al at 3.21 to 3.39 Å and 2 Y at 3.64 Å", "Y3": "8 Al (4 at 3.19 and 4 at 3.37 Å) and 5 Y (2 at 3.34, 1 at 3.49 and 2 at 3.64 Å)", "Y5": "2 Au at 2.89 Å, 6 Al (2 at 3.17, 2 at 3.22 and 2 at 3.24 Å) and 4 Y (1 at 3.23, 1 at 3.34 and 2 at 3.64 Å)", "Au": "6 Y (2 at 2.89, 2 at 2.91 and 2 at 2.93 Å) and 3 Al (1 at 2.96, 1 at 2.97 and 1 at 3.08 Å)", "Al1": "4 Au at 3.08 Å and 8 Y (4 at 3.38 and 4 at 3.39 Å)", "Al2 and Al3": "1 Al at 2.90 to 3.03 Å, 1 Au at 2.96 to 2.97 Å and 8 Y at 3.12 to 3.37 Å"}, "shortest_distances_of_other_pairs_Å": {"Au–Au": 3.64}, "lowest_mixture_of_other_formulas": [{"formula": "YAl2", "space_group": "Fd-3m", "share_of_atoms": 0.562, "formation_energy_eV_per_atom": -0.581, "structure_is_from": "the Materials Project"}, {"formula": "Y2Au", "space_group": "Pnma", "share_of_atoms": 0.312, "formation_energy_eV_per_atom": -0.709, "structure_is_from": "the Materials Project"}, {"formula": "YAu", "space_group": "Cmcm", "share_of_atoms": 0.125, "formation_energy_eV_per_atom": -0.957, "structure_is_from": "the Materials Project"}], "energy_above_that_mixture_meV_per_atom": 54}, "structure": {"cell": {"a": 14.206, "b": 21.439, "c": 3.645}, "sites": [["Y", "2a", 0, 0, 0], ["Y", "4g", 0.2992, 0, 0], ["Y", "4i", 0, 0.1627, 0], ["Y", "4i", 0, 0.3672, 0], ["Y", "8p", 0.2344, 0.1753, 0], ["Au", "8q", 0.1542, 0.3987, 0.5], ["Al", "2c", 0.5, 0, 0.5], ["Al", "8q", 0.1021, 0.2643, 0.5], ["Al", "8q", 0.143, 0.0706, 0.5]], "relaxed_in": "r²SCAN", "before_relaxation": {"source": "a guess, made by putting other elements into a known structure and scaling its cell", "space_group": "Cmmm", "cell": {"a": 14.22, "b": 21.375, "c": 3.651}, "sites": [["Y", "2a", 0, 0, 0], ["Y", "4g", 0.3059, 0, 0], ["Y", "4i", 0, 0.1631, 0], ["Y", "4i", 0, 0.371, 0], ["Y", "8p", 0.2377, 0.1735, 0], ["Au", "8q", 0.153, 0.3987, 0.5], ["Al", "2c", 0.5, 0, 0.5], ["Al", "8q", 0.1018, 0.2664, 0.5], ["Al", "8q", 0.1479, 0.0695, 0.5]]}}, "notes_on_the_results": {"notes": ["No lower state came from starting with parallel spins."]}, "run_times": {"relaxation_and_ground_state": ["The learned potential PET-MAD, first guess at the structure, which DFT may not use (24 atoms): 13 s on 4 vCPUs (Intel Xeon).", "Our DFT code, r²SCAN single point, 2 runs (24 atoms): 21 s (64 k-points, light settings) and 56 s (20 k-points, spin-polarised) on 4 vCPUs (Intel Xeon).", "Our DFT code, r²SCAN single point, 3 runs (24 atoms): from 20 s (64 k-points, spin-polarised, light settings) to 27 s (168 k-points) on 16 vCPUs (Intel Xeon), summing to 68 s.", "Our DFT code, r²SCAN relaxation (24 atoms, 90 k-points, 5 steps): 28 s on 16 vCPUs (Intel Xeon).", "Our DFT code, r²SCAN single point with band energies (24 atoms, 99 k-points, bands at 100 k-points): 42 s on 16 vCPUs (Intel Xeon).", "Our DFT code, r²SCAN single point with density of states (24 atoms, 32 k-points, 256-point k-mesh for the density of states): 24 s on 16 vCPUs (Intel Xeon).", "Our DFT code, r²SCAN+SOC single point with density of states (24 atoms, 32 k-points, 256-point k-mesh for the density of states): 67 s on 16 vCPUs (Intel Xeon).", "Together these used 67 vCPU-minutes."]}}